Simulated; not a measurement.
{"formula": "Cs2NaGdCl6", "space_group": "Fm-3m", "property": "effective masses", "method": {"name": "r²SCAN+rVV10 without spin–orbit coupling or phonons, as the bare bands' conductivity masses, averaged over each edge's carriers at 300 K", "program": "The DFT code and BoltzTraP2 26.3.1"}, "notes": ["The distance to the next band is the least at one k-point, among the states within 0.1 eV of the edge.", "A density-of-states mass is that of one band with both spins which would hold as many carriers.", "Spin–orbit coupling on its heavy atoms can change the masses markedly.", "Spin–orbit coupling splits a degenerate valence top, and in our tests on nine cubic crystals made the holes' density-of-states mass 1.8 times lighter.", "The moments are held in their order, which a real crystal may have lost at 300 K. Another order, even of nearly the same energy, can halve or double a heavy mass.", "Values are capped at 50 mₑ. A heavier mass is only rough, and the interpolation's noise can make it far too light.", "The remaining notes are on the crystal's structure and ground state.", "The gap of a halide in r²SCAN+rVV10 is typically 25 to 35% too narrow, by our tests.", "r²SCAN+rVV10 can choose the wrong magnetic order, or give one to a crystal that really has none."], "caution": "Some of these results are doubtful; see the notes after them.", "values": {"electron_mass_mₑ": "over 50", "electron_density_of_states_mass_mₑ": 27, "effective_density_of_conduction_states_at_300_K_per_cm3": 3.5e+21, "conduction_bottom_at": "Γ", "distance_to_the_next_conduction_band_of_its_spin_eV": 0.06, "distance_to_the_conduction_bottom_of_the_other_spin_eV": 0.98, "hole_mass_mₑ": 2.5, "hole_density_of_states_mass_mₑ": 8.8, "effective_density_of_valence_states_at_300_K_per_cm3": 6.5e+20, "valence_top_at": "Γ", "distance_to_the_next_valence_band_of_its_spin_eV": 0.0, "distance_to_the_valence_top_of_the_other_spin_eV": 0.0}, "structure": {"cell": {"a": 10.692}, "sites": [["Cs", "8c", 0.25, 0.25, 0.25], ["Na", "4a", 0, 0, 0], ["Gd", "4b", 0.5, 0.5, 0.5], ["Cl", "24e", 0.2525, 0, 0]], "relaxed_in": "r²SCAN+rVV10", "starting_structure": "a calculated one from the Materials Project"}, "ground_state": {"method": "r²SCAN+rVV10", "program": "dft", "energy_above_hull_meV_per_atom": 0, "magnetic_order": "ferromagnetic", "kind_of_order_is_decided_in_this_method": false}, "notes_on_the_results": {"notes": ["Electrons, whose edge lies at Γ: 2700 mₑ in all directions. Their density-of-states mass, that of one band with both spins which would hold as many carriers as all their valleys do, is 27.0 mₑ. At the edge's own wavevector, the next band of its spin lies 0.08 eV higher. Among the states within 0.1 eV of the edge, that vertical distance falls to about 0.06 eV. The other spin's edge lies about 0.98 eV higher.", "Three bands of one spin meet at the valence top, to within 5 meV.", "HSE06 puts the conduction bottom in the other spin, so the electrons' masses may differ from these.", "The conduction bottom is probably gadolinium's empty 4f level, as it chiefly was in 161 of the 162 similar crystals with such heavy electrons whose edges we analysed. The electrons' masses then depend strongly on where that level falls, and in one repeat a second code's was nearly three times as heavy.", "The remaining notes are on the crystal's structure and ground state.", "The magnetic order is undecided, since the lowest states are too close to rank with confidence. The spins lie 7.6 Å or more apart and hardly couple, so they would be paramagnetic at all but the lowest temperatures."], "on_the_method": {"known_error": "We have no test on magnets or on bands as narrow as its electrons', whose masses depend strongly on the functional, and whose real carriers often hop as small polarons."}}, "run_times": {"this_property": ["r²SCAN+rVV10 single point with band energies, 5 runs (10 atoms, 128 k-points, spin-polarised): from 8 s (bands at 16 k-points) to 35 s (bands at 320 k-points) on 16 vCPUs (Intel Xeon), summing to 1.8 min.", "r²SCAN+rVV10 single point with band energies (10 atoms, 128 k-points, bands at 12 k-points, spin-polarised): 31 s on 4 vCPUs (Intel Xeon).", "BoltzTraP2, band interpolation and Boltzmann transport (10 atoms, 20 bands, 223 irreducible k-points): 13 s on 4 vCPUs (AMD EPYC).", "Together these used 31 vCPU-minutes."]}}